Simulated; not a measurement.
{"series": "water at one passivated site (at H141, a dangling bond on Si, backed by three O) in a stack of SiO₂ on Si(001) (model 2), by the passivant", "what_changes": "the passivant", "about": "These values are gathered from the members' own records, and the series may have further members that aren't given here. A pair of members is compared in the methods that have both. The methods disagree on it if two put it in opposite orders, each by more than any stated margin, and it's otherwise too close to tell if one is within that margin. Signs are counted likewise. A percentage is null where the mean size is within the margin. Agreement between methods doesn't show that they're right.", "quantities": [{"quantity": "the barrier from the start, in eV", "methods_and_checks": [{"for": ["Cl", "F"], "about": "Plane-wave PAW DFT, with waves that fade out about a cutoff of 510 eV and end at 561, the one k-point (¼, ¼, ¼) and 0.01 eV of Gaussian smearing. A learned potential proposed each route, and r²SCAN and HSE06 each relaxed its ends and its elastic band, unless a member's note says otherwise. The other hybrids are single points on HSE06's path, and the other functionals on r²SCAN's. Each member has its own lowest route, so the partner atoms can differ, as well as what the series changes. A route has a start and an end. Each is this route's own local minimum, with the reactants or the products side by side, and their lowest form can lie well under it. A site alone was relaxed once from the clean stack's structure, with no search for lower forms. Against 10 measured activation energies of H₂'s reaction with dangling bonds and of the H's loss, with zero-point terms, HSE06 was 0.35 eV off on average (16% of their size). That missed our marks, but beat predicting no change between like cases. The others' mean misses were: HISS 0.36 eV (17%), r²SCAN 0.39 eV (18%). At the Si and Ge of a channel, its barriers counted from H₂ in the gas were on average 0.33 eV too low (21%), and its energies to free an H atom 0.48 eV too high (18%). Some of the measured barriers count from H₂ dissolved in the oxide, which could move that first error by 0.1 eV (6%) either way. Those are all in Si, SiGe, SiC or SiO₂, and no other material's, passivant's or step's energy was checked."}, {"for": ["H"], "about": "Plane-wave PAW DFT, with waves that fade out about a cutoff of 510 eV and end at 561, the one k-point (¼, ¼, ¼) and 0.01 eV of Gaussian smearing. A learned potential proposed each route, and r²SCAN and HSE06 each relaxed its ends and its elastic band, unless a member's note says otherwise. The other hybrids are single points on HSE06's path, and the other functionals on r²SCAN's. Each member has its own lowest route, so the partner atoms can differ, as well as what the series changes. A route has a start and an end. Each is this route's own local minimum, with the reactants or the products side by side, and their lowest form can lie well under it. Against 10 measured activation energies of H₂'s reaction with dangling bonds and of the H's loss, with zero-point terms, HSE06 was 0.35 eV off on average (16% of their size). That missed our marks, but beat predicting no change between like cases. The others' mean misses were: HISS 0.36 eV (17%), r²SCAN 0.39 eV (18%). At the Si and Ge of a channel, its barriers counted from H₂ in the gas were on average 0.33 eV too low (21%), and its energies to free an H atom 0.48 eV too high (18%). Some of the measured barriers count from H₂ dissolved in the oxide, which could move that first error by 0.1 eV (6%) either way. Those are all in Si, SiGe, SiC or SiO₂, and no other material's, passivant's or step's energy was checked."}], "members": [{"member": "Cl", "HSE06": 1.07, "HISS": 1.07, "r²SCAN": 1.13, "r²SCAN+rVV10": 1.14, "RPBE": 1.25}, {"member": "F", "HSE06": 1.62, "HISS": 1.64, "r²SCAN": 1.54, "r²SCAN+rVV10": 1.52, "RPBE": 1.91}, {"member": "H", "note": "In r²SCAN another route's end, with the products placed otherwise, lies 0.08 eV under this one's, so the barrier from there is that much higher.", "HSE06": 1.89, "HISS": 1.94, "r²SCAN": 1.8, "r²SCAN+rVV10": 1.78, "RPBE": 2.16}], "agreement": {"margin": 0.05, "all methods": {"on_each_member's_sign": {"agree": 3, "disagree": 0}, "on_each_pair's_order": {"agree": 3, "disagree": 0}}, "HISS against HSE06": {"on_each_member's_sign": {"agree": 3, "disagree": 0}, "on_each_pair's_order": {"agree": 3, "disagree": 0}, "mean_difference": 0.0233, "mean_absolute_difference_as_percent_of_the_mean_size": 1.5, "mean_absolute_difference_in_changes_between_members_as_percent_of_their_mean_size": 6.1}, "r²SCAN against HSE06": {"on_each_member's_sign": {"agree": 3, "disagree": 0}, "on_each_pair's_order": {"agree": 3, "disagree": 0}, "mean_difference": -0.0367, "mean_absolute_difference_as_percent_of_the_mean_size": 5.0, "mean_absolute_difference_in_changes_between_members_as_percent_of_their_mean_size": 18.3}, "r²SCAN+rVV10 against HSE06": {"on_each_member's_sign": {"agree": 3, "disagree": 0}, "on_each_pair's_order": {"agree": 3, "disagree": 0}, "mean_difference": -0.0467, "mean_absolute_difference_as_percent_of_the_mean_size": 6.1, "mean_absolute_difference_in_changes_between_members_as_percent_of_their_mean_size": 22.0}, "RPBE against HSE06": {"on_each_member's_sign": {"agree": 3, "disagree": 0}, "on_each_pair's_order": {"agree": 3, "disagree": 0}, "mean_difference": 0.247, "mean_absolute_difference_as_percent_of_the_mean_size": 16.2, "mean_absolute_difference_in_changes_between_members_as_percent_of_their_mean_size": 13.4}}}, {"quantity": "the reverse barrier, in eV", "methods_and_checks": [{"for": ["Cl", "F"], "about": "Plane-wave PAW DFT, with waves that fade out about a cutoff of 510 eV and end at 561, the one k-point (¼, ¼, ¼) and 0.01 eV of Gaussian smearing. A learned potential proposed each route, and r²SCAN and HSE06 each relaxed its ends and its elastic band, unless a member's note says otherwise. The other hybrids are single points on HSE06's path, and the other functionals on r²SCAN's. Each member has its own lowest route, so the partner atoms can differ, as well as what the series changes. A route has a start and an end. Each is this route's own local minimum, with the reactants or the products side by side, and their lowest form can lie well under it. A site alone was relaxed once from the clean stack's structure, with no search for lower forms. Against 10 measured activation energies of H₂'s reaction with dangling bonds and of the H's loss, with zero-point terms, HSE06 was 0.35 eV off on average (16% of their size). That missed our marks, but beat predicting no change between like cases. The others' mean misses were: HISS 0.36 eV (17%), r²SCAN 0.39 eV (18%). At the Si and Ge of a channel, its barriers counted from H₂ in the gas were on average 0.33 eV too low (21%), and its energies to free an H atom 0.48 eV too high (18%). Some of the measured barriers count from H₂ dissolved in the oxide, which could move that first error by 0.1 eV (6%) either way. Those are all in Si, SiGe, SiC or SiO₂, and no other material's, passivant's or step's energy was checked."}, {"for": ["H"], "about": "Plane-wave PAW DFT, with waves that fade out about a cutoff of 510 eV and end at 561, the one k-point (¼, ¼, ¼) and 0.01 eV of Gaussian smearing. A learned potential proposed each route, and r²SCAN and HSE06 each relaxed its ends and its elastic band, unless a member's note says otherwise. The other hybrids are single points on HSE06's path, and the other functionals on r²SCAN's. Each member has its own lowest route, so the partner atoms can differ, as well as what the series changes. A route has a start and an end. Each is this route's own local minimum, with the reactants or the products side by side, and their lowest form can lie well under it. Against 10 measured activation energies of H₂'s reaction with dangling bonds and of the H's loss, with zero-point terms, HSE06 was 0.35 eV off on average (16% of their size). That missed our marks, but beat predicting no change between like cases. The others' mean misses were: HISS 0.36 eV (17%), r²SCAN 0.39 eV (18%). At the Si and Ge of a channel, its barriers counted from H₂ in the gas were on average 0.33 eV too low (21%), and its energies to free an H atom 0.48 eV too high (18%). Some of the measured barriers count from H₂ dissolved in the oxide, which could move that first error by 0.1 eV (6%) either way. Those are all in Si, SiGe, SiC or SiO₂, and no other material's, passivant's or step's energy was checked."}], "members": [{"member": "Cl", "HSE06": 1.48, "HISS": 1.46, "r²SCAN": 1.55, "r²SCAN+rVV10": 1.55, "RPBE": 1.84}, {"member": "F", "HSE06": 0.84, "HISS": 0.92, "r²SCAN": 0.82, "r²SCAN+rVV10": 0.82, "RPBE": 0.76}, {"member": "H", "note": "In r²SCAN another route's end, with the products placed otherwise, lies 0.08 eV under this one's, so the barrier from there is that much higher.", "HSE06": 2.55, "HISS": 2.71, "r²SCAN": 2.59, "r²SCAN+rVV10": 2.58, "RPBE": 2.55}], "agreement": {"margin": 0.05, "all methods": {"on_each_member's_sign": {"agree": 3, "disagree": 0}, "on_each_pair's_order": {"agree": 3, "disagree": 0}}, "HISS against HSE06": {"on_each_member's_sign": {"agree": 3, "disagree": 0}, "on_each_pair's_order": {"agree": 3, "disagree": 0}, "mean_difference": 0.0733, "mean_absolute_difference_as_percent_of_the_mean_size": 5.3, "mean_absolute_difference_in_changes_between_members_as_percent_of_their_mean_size": 10.5}, "r²SCAN against HSE06": {"on_each_member's_sign": {"agree": 3, "disagree": 0}, "on_each_pair's_order": {"agree": 3, "disagree": 0}, "mean_difference": 0.03, "mean_absolute_difference_as_percent_of_the_mean_size": 2.7, "mean_absolute_difference_in_changes_between_members_as_percent_of_their_mean_size": 5.3}, "r²SCAN+rVV10 against HSE06": {"on_each_member's_sign": {"agree": 3, "disagree": 0}, "on_each_pair's_order": {"agree": 3, "disagree": 0}, "mean_difference": 0.0267, "mean_absolute_difference_as_percent_of_the_mean_size": 2.5, "mean_absolute_difference_in_changes_between_members_as_percent_of_their_mean_size": 5.3}, "RPBE against HSE06": {"on_each_member's_sign": {"agree": 3, "disagree": 0}, "on_each_pair's_order": {"agree": 3, "disagree": 0}, "mean_difference": 0.0933, "mean_absolute_difference_as_percent_of_the_mean_size": 9.0, "mean_absolute_difference_in_changes_between_members_as_percent_of_their_mean_size": 25.7}}}, {"quantity": "the reaction energy, in eV", "methods_and_checks": [{"for": ["Cl", "F"], "about": "Plane-wave PAW DFT, with waves that fade out about a cutoff of 510 eV and end at 561, the one k-point (¼, ¼, ¼) and 0.01 eV of Gaussian smearing. A learned potential proposed each route, and r²SCAN and HSE06 each relaxed its ends and its elastic band, unless a member's note says otherwise. The other hybrids are single points on HSE06's path, and the other functionals on r²SCAN's. Each member has its own lowest route, so the partner atoms can differ, as well as what the series changes. A route has a start and an end. Each is this route's own local minimum, with the reactants or the products side by side, and their lowest form can lie well under it. A site alone was relaxed once from the clean stack's structure, with no search for lower forms. Against 10 measured activation energies of H₂'s reaction with dangling bonds and of the H's loss, with zero-point terms, HSE06 was 0.35 eV off on average (16% of their size). That missed our marks, but beat predicting no change between like cases. The others' mean misses were: HISS 0.36 eV (17%), r²SCAN 0.39 eV (18%). At the Si and Ge of a channel, its barriers counted from H₂ in the gas were on average 0.33 eV too low (21%), and its energies to free an H atom 0.48 eV too high (18%). Some of the measured barriers count from H₂ dissolved in the oxide, which could move that first error by 0.1 eV (6%) either way. Those are all in Si, SiGe, SiC or SiO₂, and no other material's, passivant's or step's energy was checked."}, {"for": ["H"], "about": "Plane-wave PAW DFT, with waves that fade out about a cutoff of 510 eV and end at 561, the one k-point (¼, ¼, ¼) and 0.01 eV of Gaussian smearing. A learned potential proposed each route, and r²SCAN and HSE06 each relaxed its ends and its elastic band, unless a member's note says otherwise. The other hybrids are single points on HSE06's path, and the other functionals on r²SCAN's. Each member has its own lowest route, so the partner atoms can differ, as well as what the series changes. A route has a start and an end. Each is this route's own local minimum, with the reactants or the products side by side, and their lowest form can lie well under it. Against 10 measured activation energies of H₂'s reaction with dangling bonds and of the H's loss, with zero-point terms, HSE06 was 0.35 eV off on average (16% of their size). That missed our marks, but beat predicting no change between like cases. The others' mean misses were: HISS 0.36 eV (17%), r²SCAN 0.39 eV (18%). At the Si and Ge of a channel, its barriers counted from H₂ in the gas were on average 0.33 eV too low (21%), and its energies to free an H atom 0.48 eV too high (18%). Some of the measured barriers count from H₂ dissolved in the oxide, which could move that first error by 0.1 eV (6%) either way. Those are all in Si, SiGe, SiC or SiO₂, and no other material's, passivant's or step's energy was checked."}], "members": [{"member": "Cl", "HSE06": -0.41, "HISS": -0.39, "r²SCAN": -0.42, "r²SCAN+rVV10": -0.41, "RPBE": -0.59}, {"member": "F", "HSE06": 0.78, "HISS": 0.72, "r²SCAN": 0.73, "r²SCAN+rVV10": 0.7, "RPBE": 1.16}, {"member": "H", "note": "In r²SCAN another route's end, with the products placed otherwise, lies 0.08 eV under this one's, so the barrier from there is that much higher.", "HSE06": -0.67, "HISS": -0.77, "r²SCAN": -0.78, "r²SCAN+rVV10": -0.79, "RPBE": -0.39}], "agreement": {"margin": 0.05, "all methods": {"on_each_member's_sign": {"agree": 3, "disagree": 0}, "on_each_pair's_order": {"agree": 2, "disagree": 1}}, "HISS against HSE06": {"on_each_member's_sign": {"agree": 3, "disagree": 0}, "on_each_pair's_order": {"agree": 3, "disagree": 0}, "mean_difference": -0.0467, "mean_absolute_difference_as_percent_of_the_mean_size": 9.7, "mean_absolute_difference_in_changes_between_members_as_percent_of_their_mean_size": 8.3}, "r²SCAN against HSE06": {"on_each_member's_sign": {"agree": 3, "disagree": 0}, "on_each_pair's_order": {"agree": 3, "disagree": 0}, "mean_difference": -0.0567, "mean_absolute_difference_as_percent_of_the_mean_size": 9.1, "mean_absolute_difference_in_changes_between_members_as_percent_of_their_mean_size": 6.9}, "r²SCAN+rVV10 against HSE06": {"on_each_member's_sign": {"agree": 3, "disagree": 0}, "on_each_pair's_order": {"agree": 3, "disagree": 0}, "mean_difference": -0.0667, "mean_absolute_difference_as_percent_of_the_mean_size": 10.8, "mean_absolute_difference_in_changes_between_members_as_percent_of_their_mean_size": 8.3}, "RPBE against HSE06": {"on_each_member's_sign": {"agree": 3, "disagree": 0}, "on_each_pair's_order": {"agree": 2, "disagree": 1}, "mean_difference": 0.16, "mean_absolute_difference_as_percent_of_the_mean_size": 45.2, "mean_absolute_difference_in_changes_between_members_as_percent_of_their_mean_size": 38.6}}}, {"quantity": "the top's height over the separated reactants, with the site neutral, any molecule in the gas and any carrier at the band edge of Si, in eV", "methods_and_checks": [{"for": ["Cl", "F"], "about": "Plane-wave PAW DFT, with waves that fade out about a cutoff of 510 eV and end at 561, the one k-point (¼, ¼, ¼) and 0.01 eV of Gaussian smearing. A learned potential proposed each route, and r²SCAN and HSE06 each relaxed its ends and its elastic band, unless a member's note says otherwise. The other hybrids are single points on HSE06's path, and the other functionals on r²SCAN's. Each member has its own lowest route, so the partner atoms can differ, as well as what the series changes. A route has a start and an end. Each is this route's own local minimum, with the reactants or the products side by side, and their lowest form can lie well under it. A site alone was relaxed once from the clean stack's structure, with no search for lower forms. Against 10 measured activation energies of H₂'s reaction with dangling bonds and of the H's loss, with zero-point terms, HSE06 was 0.35 eV off on average (16% of their size). That missed our marks, but beat predicting no change between like cases. The others' mean misses were: HISS 0.36 eV (17%), r²SCAN 0.39 eV (18%). At the Si and Ge of a channel, its barriers counted from H₂ in the gas were on average 0.33 eV too low (21%), and its energies to free an H atom 0.48 eV too high (18%). Some of the measured barriers count from H₂ dissolved in the oxide, which could move that first error by 0.1 eV (6%) either way. Those are all in Si, SiGe, SiC or SiO₂, and no other material's, passivant's or step's energy was checked."}, {"for": ["H"], "about": "Plane-wave PAW DFT, with waves that fade out about a cutoff of 510 eV and end at 561, the one k-point (¼, ¼, ¼) and 0.01 eV of Gaussian smearing. A learned potential proposed each route, and r²SCAN and HSE06 each relaxed its ends and its elastic band, unless a member's note says otherwise. The other hybrids are single points on HSE06's path, and the other functionals on r²SCAN's. Each member has its own lowest route, so the partner atoms can differ, as well as what the series changes. A route has a start and an end. Each is this route's own local minimum, with the reactants or the products side by side, and their lowest form can lie well under it. Against 10 measured activation energies of H₂'s reaction with dangling bonds and of the H's loss, with zero-point terms, HSE06 was 0.35 eV off on average (16% of their size). That missed our marks, but beat predicting no change between like cases. The others' mean misses were: HISS 0.36 eV (17%), r²SCAN 0.39 eV (18%). At the Si and Ge of a channel, its barriers counted from H₂ in the gas were on average 0.33 eV too low (21%), and its energies to free an H atom 0.48 eV too high (18%). Some of the measured barriers count from H₂ dissolved in the oxide, which could move that first error by 0.1 eV (6%) either way. Those are all in Si, SiGe, SiC or SiO₂, and no other material's, passivant's or step's energy was checked."}], "members": [{"member": "Cl", "HSE06": 0.99, "HISS": 0.95, "r²SCAN": 0.82, "r²SCAN+rVV10": 0.61, "RPBE": 1.51}, {"member": "F", "HSE06": 1.49, "HISS": 1.48, "r²SCAN": 1.25, "r²SCAN+rVV10": 1.04, "RPBE": 1.99}, {"member": "H", "note": "In r²SCAN another route's end, with the products placed otherwise, lies 0.08 eV under this one's, so the barrier from there is that much higher.", "HSE06": 1.77, "HISS": 1.8, "r²SCAN": 1.52, "r²SCAN+rVV10": 1.32, "RPBE": 2.24}], "agreement": {"margin": 0.05, "all methods": {"on_each_member's_sign": {"agree": 3, "disagree": 0}, "on_each_pair's_order": {"agree": 3, "disagree": 0}}, "HISS against HSE06": {"on_each_member's_sign": {"agree": 3, "disagree": 0}, "on_each_pair's_order": {"agree": 3, "disagree": 0}, "mean_difference": -0.00667, "mean_absolute_difference_as_percent_of_the_mean_size": 1.9, "mean_absolute_difference_in_changes_between_members_as_percent_of_their_mean_size": 9.0}, "r²SCAN against HSE06": {"on_each_member's_sign": {"agree": 3, "disagree": 0}, "on_each_pair's_order": {"agree": 3, "disagree": 0}, "mean_difference": -0.22, "mean_absolute_difference_as_percent_of_the_mean_size": 15.5, "mean_absolute_difference_in_changes_between_members_as_percent_of_their_mean_size": 10.3}, "r²SCAN+rVV10 against HSE06": {"on_each_member's_sign": {"agree": 3, "disagree": 0}, "on_each_pair's_order": {"agree": 3, "disagree": 0}, "mean_difference": -0.427, "mean_absolute_difference_as_percent_of_the_mean_size": 30.1, "mean_absolute_difference_in_changes_between_members_as_percent_of_their_mean_size": 9.0}, "RPBE against HSE06": {"on_each_member's_sign": {"agree": 3, "disagree": 0}, "on_each_pair's_order": {"agree": 3, "disagree": 0}, "mean_difference": 0.497, "mean_absolute_difference_as_percent_of_the_mean_size": 35.1, "mean_absolute_difference_in_changes_between_members_as_percent_of_their_mean_size": 6.4}}}]}